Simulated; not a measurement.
{"formula": "C4H12N2S2Zn", "space_group": "C2/c", "property": "electric field gradients and quadrupole couplings", "method": {"name": "r²SCAN+rVV10", "program": "dft", "known_error": "In our tests on 74 crystals, 83 quadrupole couplings of various elements lay typically 10% from the measured ones, and within 25% four times in five, though small ones can be far off."}, "notes": ["The gradients are for atoms at rest. Vzz is the tensor's principal value of largest size. A coupling is the size of eQVzz/h, for the isotope's tabulated quadrupole moment Q (Stone, IAEA, INDC(NDS)-0833, 2021). A site's number counts its element's sites in the structure's order.", "Our tests had no ²H, and no ¹⁴N in a molecule. Where water or a CH₃, NH₃ or NH₄ group turns, a measured coupling is an average, and can be far smaller.", "The remaining notes are on the crystal's structure and ground state.", "In a crystal of molecules, the gap in r²SCAN+rVV10 was typically 35 to 45% narrower than by G₀W₀ in our tests."], "structure": {"cell": {"a": 17.914, "b": 4.822, "c": 9.911, "beta": 107.48}, "sites": [["N", "8f", 0.0829, 0.034, 0.3799], ["H", "8f", 0.0744, 0.0935, 0.4733], ["H", "8f", 0.0833, 0.2159, 0.3257], ["H", "8f", 0.163, 0.2757, 0.9751], ["H", "8f", 0.1688, 0.0116, 0.6984], ["H", "8f", 0.2073, 0.0464, 0.4554], ["H", "8f", 0.226, 0.2969, 0.7828], ["Zn", "4e", 0, 0.7797, 0.25], ["C", "8f", 0.1599, 0.099, 0.9044], ["C", "8f", 0.1696, 0.1938, 0.7645], ["S", "8f", 0.0917, 0.4306, 0.6668]], "relaxed_in": "r²SCAN+rVV10", "starting_structure": "a measured one from the Crystallography Open Database"}, "values": {"sites": {"N": {"Vzz_1e21_V_per_m2": -5.87, "asymmetry": 0.49, "Vzz_axis": "at 67° to the line to its nearest atom, an H", "isotope": "14N", "quadrupole_coupling_size_MHz": 2.9, "highest_NQR_line_MHz": 2.53}, "H1": {"Vzz_1e21_V_per_m2": 3.25, "asymmetry": 0.1, "isotope": "2H", "quadrupole_coupling_size_MHz": 0.225, "highest_NQR_line_MHz": 0.174}, "H2": {"Vzz_1e21_V_per_m2": 2.95, "asymmetry": 0.1, "isotope": "2H", "quadrupole_coupling_size_MHz": 0.204, "highest_NQR_line_MHz": 0.158}, "H3": {"Vzz_1e21_V_per_m2": 2.64, "asymmetry": 0.04, "isotope": "2H", "quadrupole_coupling_size_MHz": 0.182, "highest_NQR_line_MHz": 0.139}, "H4": {"Vzz_1e21_V_per_m2": 2.71, "asymmetry": 0.03, "isotope": "2H", "quadrupole_coupling_size_MHz": 0.187, "highest_NQR_line_MHz": 0.142}, "H5": {"Vzz_1e21_V_per_m2": 2.66, "asymmetry": 0.04, "isotope": "2H", "quadrupole_coupling_size_MHz": 0.184, "highest_NQR_line_MHz": 0.14}, "H6": {"Vzz_1e21_V_per_m2": 2.8, "asymmetry": 0.02, "isotope": "2H", "quadrupole_coupling_size_MHz": 0.194, "highest_NQR_line_MHz": 0.146}, "Zn": {"Vzz_1e21_V_per_m2": -4.61, "asymmetry": 0.23, "isotope": "67Zn", "quadrupole_coupling_size_MHz": 13.6, "highest_NQR_line_MHz": 4.04}, "C1": {"Vzz_1e21_V_per_m2": 2.47, "asymmetry": 0.38}, "C2": {"Vzz_1e21_V_per_m2": 2.21, "asymmetry": 0.32}, "S": {"Vzz_1e21_V_per_m2": 20.0, "asymmetry": 0.48, "isotope": "33S", "quadrupole_coupling_size_MHz": 33.6, "highest_NQR_line_MHz": 17.4}}}, "ground_state": {"method": "r²SCAN+rVV10", "program": "dft", "energy_above_hull_meV_per_atom": 107, "magnetic_order": "none"}, "notes_on_the_results": {"notes": ["By Löwdin's projections, N's p orbital along the axis of Vzz holds 1.70 electrons, and the two across it 1.29 each on average. These counts move charge from anions to cations, so they compare only between sites with like neighbours, and to about 0.03 electron. In our tests such counts followed large changes of a gradient, but not always those of about 10%.", "The remaining notes are on the crystal's structure and ground state.", "Its volume ends 6% smaller than in the measured structure from which it began. The calculation leaves out thermal and zero-point expansion."]}, "run_times": {"this_property": ["r²SCAN+rVV10 single point with electric field gradients (42 atoms, 108 k-points): 11 s on 16 vCPUs (AMD EPYC).", "r²SCAN+rVV10 single point (42 atoms, 108 k-points): 17 s on 16 vCPUs (AMD EPYC).", "Together these used 7.5 vCPU-minutes."]}}